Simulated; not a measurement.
{"reaction": "[Si(C₂O₄)₂(OH)₂]²⁻ + C₂H₂O₄ ⇌ [Si(C₂O₄)₃]²⁻ + 2 H₂O", "what": "Exchange of hydroxide, oxide or water for C₂H₂O₄, to give Si(IV) with 3 × oxalate, at a net charge of −2", "ligand": {"name": "oxalate", "as_a_neutral_molecule": "C₂H₂O₄", "SMILES_without_its_movable_protons,_and_with_its_donors_numbered": "[O-:1]C(=[O:2])C([O-:3])=[O:4]"}, "about": "An equilibrium in water at 25 °C and infinite dilution, of the sort that decides what wet etches, cleans and polishes dissolve and keep in solution. A complex here has one central atom, and is given in its lowest form found, with whatever number of bound waters that has. Ions and ligands are crossed to fill series, so many of these species would really precipitate, polymerise or react further, or form too slowly to be seen, and none of that is considered.", "series": ["Exchange of hydroxide, oxide or water for C₂H₂O₄, to give M(IV) with 3 × oxalate, at a net charge of −2", "Exchange of hydroxide, oxide or water for L, with a charge of 0, to give Si(IV) with 3 × L, at a net charge of −2", "Exchange of hydroxide, oxide or water for C₂H₂O₄, to give Si(IV) with n × oxalate, at a net charge of −2", "Exchange of hydroxide, oxide or water for C₂H₂O₄, to give Si(IV) with 3 × oxalate, at a net charge of q"], "method": {"solvent": "There are two models of the water, both inside a continuum. The fuller one gives each solute 12 explicit outer waters, beyond any that are bound to its centre. The other has no outer waters. The continuum has no hydrogen bonds, and hydrates small or highly charged ions too weakly, so without outer waters a reaction that neutralises charge is often too favourable by many powers of ten.", "structures": "The learned potential OrbMol-v2, with a cheap continuum and corrections from DFT, searched the number of bound waters, the donors, the protons' places, the shape and the conformation. The lowest forms were then relaxed in B3LYP-D4 by PySCF, in C-PCM water with SMD's radii, with def2-SVP on H to F, def2-TZVP on heavier atoms (less the main groups' f functions), and diffuse functions on N, chalcogens and halogens. They were ranked by their free energy in ωB97M-V, the main method, less 8 kJ/mol for each bound water, which is our estimate of its gain from outer waters. The lowest was given outer waters, as were any close second and any likely form with one or two more bound waters, which may last only among outer ones. The lowest of those was then taken, by that method and the potential's vibrations, or by DFT's own where those were in doubt. It's used in every method. The model with no outer waters uses the form from which that cluster was begun, which needn't be its own lowest. Except under its clusters, a species is described below as it is with no outer waters.", "outer_waters": "The learned potential searched about 250 arrangements of the outer waters on that form, and B3LYP-D4 relaxed the whole of the likeliest cluster in which the solute keeps its protons and ligands. Its vibrations are from one-sided differences of DFT's forces, less the potential's estimate of their anharmonic error. A solute X has the chemical potential of X(H₂O)₁₂, less that of (H₂O)₁₂ at a twelfth of the liquid's concentration. One minimum so stands for the liquid's many arrangements. Bound waters may come off as it relaxes, which leaves more than 12 outer ones, and those further ones are subtracted at water's own chemical potential. The solute's conformation isn't searched again among the waters, so it may keep an inner hydrogen bond that they would really open. A free ligand, or an ion with only water's ligands, usually has the mean of two or three independent searches. Any CCSD(T) value with outer waters is ωB97M-V's, plus what CCSD(T) changes in the reaction without them, in which each proton is for this counted as H₃O⁺ less H₂O. There is none if a species has another form among the waters.", "free_energies": "All methods share the terms for nuclear motion: a rigid rotor with B3LYP-D4's unscaled harmonic vibrations, from differences of its forces, with Grimme's free-rotor entropy for modes under about 100 cm⁻¹. Small imaginary wavenumbers, which waters' nearly free turns often give, count as real. The terms include the spin's multiplicity and the symmetry number, which for a complex and its clusters is that of its donors on the nearest ideal polyhedron, halved if it's chiral and its ligand isn't. A linear complex has the whole molecule's, if that is larger. Other forms, conformers and orbital degeneracy aren't counted. Solutes are at 1 mol/L, and water is the pure liquid.", "energies": "Final energies are single points by PySCF, in the def2-TZVPD basis with density fitting, in SMD's continuum of water at 25 °C, with SMD18's radii for Br and I and at least 2 Å for each metal. Elements past Kr have def2's scalar-relativistic core potentials, and there is no other relativity, no spin–orbit coupling and no counterpoise correction. The second continuum is C-PCM, with 1.2 times the van der Waals radii (1.32 Å for H, and at least 2.4 Å for metals) and no surface tensions. The values in a vacuum are on the same structures. There most ions with two or more negative charges don't bind their last electrons, which only the basis holds in. CCSD(T) is a composite estimate of its basis limit in a vacuum, with ωB97M-V's solvation energy added: Hartree–Fock in quadruple zeta, MP2's correlation extrapolated from triple and quadruple zeta (both by PySCF), and Psi4's DLPNO-CCSD(T) less its local MP2 in triple zeta, with its normal cut-offs, but for a tight one on pairs and looser ones on triples. The bases are jun-cc-pV(n+d)Z for H, B to F and Al to Cl, cc-pwCVnZ for the d block, and aug-cc-pwCVnZ less its highest diffuse shell for the heavier p block, with core potentials from Cu on. The d block's outer cores and the heavier p block's d shells are correlated, and other cores are frozen. On 14 small reactions of ours, the local approximation was 0.014 eV (0.6% of their mean size) from canonical CCSD(T) on average, and at most 0.04 eV (3%), and bound every complex a little too weakly.", "water": "With outer waters, a water molecule's chemical potential is the step from (H₂O)₁₂ to (H₂O)₁₃, by the means of about 16 searches of each. Without them, it's that of one molecule in the continuum, at 55.34 mol/L.", "properties": "Charges, spins and Wiberg's bond orders are of ωB97M-V's orbitals in SMD, in intrinsic atomic orbitals that are built on the free atoms' Hartree–Fock orbitals. The frontier levels are that calculation's too, where the lowest empty one is often a diffuse state, and the dipole is about the centre of mass.", "tests": "Of 464 species that were searched again with twice the starts, 13 came out over 14 kJ/mol lower with outer waters, which is 2.5 powers of ten in a constant, and 13 as much higher. The largest fall was 25 kJ/mol. Of 925 searches of outer waters on ions that had several, 1 ended over 25 kJ/mol above their middle one, or the lower of two. Such a stray is left out, but wouldn't be noticed in a complex with a ligand, which nearly always has only one. In 189 reactions with no outer waters, ωB97M-V/def2-QZVPPD was 2.9 kJ/mol from the main method on average (4.2% of their free energies' mean size). In 189 reactions with no outer waters, ωB97M-V by Psi4 was 0.9 kJ/mol from the main method on average (1.3% of their free energies' mean size).", "runs": "The runs below include those on rival forms, whose warnings needn't apply to the forms that are used."}, "results": [{"model": "with 12 outer waters", "equation": "[Si(C₂O₄)₂(OH)₂]²⁻ + C₂H₂O₄ ⇌ [Si(C₂O₄)₃]²⁻ + 2 H₂O", "known_error": "We found too few measured constants of this sort to check it. As a rough guide, this is the check of our binding constants. Against 553 binding constants that were measured, or follow from measured constants, ωB97M-V's values with 12 outer waters were 2.5 powers of ten off on average (50% of their mean size), with a mean error of +1.8.", "scatter": "Independent searches of one solute's outer waters scatter by about 6 kJ/mol, which here is a standard deviation of about 1.5 in the value.", "log₁₀ K of exchange": {"ωB97M-V": 2.5, "PBE0-D3(BJ)": 2.0, "r²SCAN-D4": 0.9, "CCSD(T)": 3.4}, "agreement": "The 4 methods agree in sign, and span 2.5, or 100% of ωB97M-V's value. They share the structures and the model of the water, whose errors aren't in that spread."}, {"model": "with no outer waters", "equation": "[Si(C₂O₄)₂(OH)₂]²⁻ + C₂H₂O₄ ⇌ [Si(C₂O₄)₃]²⁻ + 2 H₂O", "known_error": "We found too few measured constants of this sort to check it. As a rough guide, this is the check of our binding constants. Against 553 binding constants that were measured, or follow from measured constants, ωB97M-V's values with no outer waters were 9.3 powers of ten off on average (185% of their mean size), with a mean error of +9.3.", "log₁₀ K of exchange": {"ωB97M-V": 10.1, "PBE0-D3(BJ)": 10.4, "r²SCAN-D4": 9.5, "LC-ωPBE-D3(BJ)": 11.1, "CCSD(T)": 11.0}, "agreement": "The 5 methods agree in sign, and span 1.6, or 16% of ωB97M-V's value. They share the structures and the model of the water, whose errors aren't in that spread.", "in_another_continuum": {"ωB97M-V in C-PCM": 12.3}}], "free_energy's_parts_kJ_per_mol": {"ωB97M-V energy in a vacuum": -138.4, "ωB97M-V SMD solvation": 87.7, "B3LYP-D4 nuclear motion, with spin and symmetry": -7.0, "total with no outer waters": -57.7, "ωB97M-V change to the model with outer waters": 43.4, "total with 12 outer waters": -14.2}, "species": [{"species": "[Si(C₂O₄)₂(OH)₂]²⁻", "spin": "singlet", "coordination_number": 6, "shape": "octahedral", "opposite_each_other": ["OH and carboxyl O of C₂O₄", "OH and carboxyl O of C₂O₄", "carboxyl O of C₂O₄ and carboxyl O of C₂O₄"], "bonds_to_the_centre": [{"donor": "carboxyl O of C₂O₄", "B3LYP-D4_lengths_Å": [1.833, 1.835, 1.854, 1.873], "ωB97M-V_bond_orders": [0.44, 0.44, 0.43, 0.43]}, {"donor": "OH", "B3LYP-D4_lengths_Å": [1.699, 1.703], "ωB97M-V_bond_orders": [0.64, 0.64]}], "ωB97M-V_charges_e": {"Si": 1.84, "C₂O₄, on average": -1.37, "OH, on average": -0.55}, "most_positive_proton": {"on": "O", "ωB97M-V_charge_e": 0.396, "B3LYP-D4_bond_length_Å": 0.966}, "ωB97M-V_levels_eV": {"highest filled": -10.077, "lowest empty": 0.859}, "ωB97M-V_dipole_D": 5.42, "ωB97M-V_SMD_solvation_energy_kJ_per_mol": -718.4, "CCSD_T1_diagnostic": 0.0166, "B3LYP-D4_zero_point_energy_kJ_per_mol": 221.6, "symmetry_number": 1.0, "searched": {"relaxations by the learned potential": 308, "constitutions ranked by DFT": 18, "forms that DFT began to relax": 9}, "its_clusters_with_outer_waters": [{"hydrogen_bonds_given_to_the_outer_waters": 2, "hydrogen_bonds_taken_from_them": 9, "ωB97M-V_charge_on_them_e": -0.42, "B3LYP-D4_bonds_to_the_centre_Å": {"carboxyl O of C₂O₄": [1.803, 1.805, 1.856, 1.894], "OH": [1.703, 1.713]}, "ωB97M-V_chemical_potential_less_that_with_no_outer_waters_kJ_per_mol": -6.2}]}, {"species": "C₂H₂O₄", "spin": "singlet", "the_ligands'_movable_protons_are_on": {"carboxyl O": 2}, "most_positive_proton": {"on": "O", "ωB97M-V_charge_e": 0.444, "B3LYP-D4_bond_length_Å": 0.978}, "ωB97M-V_most_negative_donor's_charge_e": -0.55, "ωB97M-V_levels_eV": {"highest filled": -10.83, "lowest empty": 0.26}, "ωB97M-V_dipole_D": 4.28, "ωB97M-V_SMD_solvation_energy_kJ_per_mol": -45.9, "CCSD_T1_diagnostic": 0.0162, "B3LYP-D4_zero_point_energy_kJ_per_mol": 126.8, "symmetry_number": 1, "searched": {"relaxations by the learned potential": 176, "constitutions ranked by DFT": 1, "forms that DFT began to relax": 4}, "its_clusters_with_outer_waters": [{"hydrogen_bonds_given_to_the_outer_waters": 2, "hydrogen_bonds_taken_from_them": 3, "ωB97M-V_charge_on_them_e": 0.19, "ωB97M-V_chemical_potential_less_that_with_no_outer_waters_kJ_per_mol": -1.9}, {"hydrogen_bonds_given_to_the_outer_waters": 2, "hydrogen_bonds_taken_from_them": 2, "ωB97M-V_charge_on_them_e": 0.16, "ωB97M-V_chemical_potential_less_that_with_no_outer_waters_kJ_per_mol": -6.9}, {"hydrogen_bonds_given_to_the_outer_waters": 2, "hydrogen_bonds_taken_from_them": 4, "ωB97M-V_charge_on_them_e": 0.23, "ωB97M-V_chemical_potential_less_that_with_no_outer_waters_kJ_per_mol": -8.8}]}, {"species": "[Si(C₂O₄)₃]²⁻", "spin": "singlet", "coordination_number": 6, "shape": "octahedral", "bonds_to_the_centre": [{"donor": "carboxyl O of C₂O₄", "B3LYP-D4_lengths_Å": [1.784, 1.785, 1.785, 1.785, 1.785, 1.785], "ωB97M-V_bond_orders": [0.49, 0.49, 0.49, 0.49, 0.49, 0.49]}], "ωB97M-V_charges_e": {"Si": 1.86, "C₂O₄, on average": -1.28}, "ωB97M-V_levels_eV": {"highest filled": -10.383, "lowest empty": 0.487}, "ωB97M-V_dipole_D": 0.02, "ωB97M-V_SMD_solvation_energy_kJ_per_mol": -614.9, "CCSD_T1_diagnostic": 0.0171, "B3LYP-D4_zero_point_energy_kJ_per_mol": 223.3, "symmetry_number": 3.0, "searched": {"relaxations by the learned potential": 396, "constitutions ranked by DFT": 7, "forms that DFT began to relax": 6}, "B3LYP-D4_harmonic_wavenumbers_cm⁻¹": "46 48 76 77 78 80 219 219 270 286 304 305 315 342 343 353 353 358 476 481 481 494 561 562 621 621 633 639 645 645 820 820 846 846 846 847 923 923 945 1254 1254 1286 1348 1348 1394 1768 1768 1774 1788 1789 1815", "B3LYP-D4_atoms_Å": "Si 0.000 0.000 0.000; O 0.107 1.728 -0.433; C -0.027 2.010 -1.701; O 0.024 3.118 -2.195; C -0.267 0.715 -2.521; O -0.433 0.703 -3.723; O -0.263 -0.328 -1.735; O 1.752 -0.260 -0.218; C 2.497 -0.063 0.836; O 3.704 -0.177 0.889; C 1.620 0.349 2.047; O 0.362 0.405 1.700; O 2.066 0.579 3.152; O -0.213 -1.735 0.359; C -1.421 -2.109 0.682; O -1.767 -3.237 0.968; C -2.388 -0.897 0.654; O -3.573 -0.976 0.905; O -1.744 0.191 0.326", "its_clusters_with_outer_waters": [{"hydrogen_bonds_given_to_the_outer_waters": 0, "hydrogen_bonds_taken_from_them": 7, "ωB97M-V_charge_on_them_e": -0.26, "B3LYP-D4_bonds_to_the_centre_Å": {"carboxyl O of C₂O₄": [1.778, 1.782, 1.782, 1.783, 1.788, 1.791]}, "ωB97M-V_chemical_potential_less_that_with_no_outer_waters_kJ_per_mol": 13.3}], "the_first_cluster's_B3LYP-D4_atoms_Å": "Si 0.000 0.000 0.000; O -0.250 1.772 0.054; C -0.544 2.336 -1.078; O -0.698 3.536 -1.248; C -0.643 1.288 -2.209; O -0.874 1.563 -3.367; O -0.415 0.093 -1.730; O 1.732 0.162 -0.416; C 2.555 0.229 0.586; O 3.770 0.287 0.501; C 1.784 0.202 1.928; O 0.509 0.044 1.709; O 2.315 0.318 3.014; O 0.147 -1.771 -0.140; C -0.939 -2.451 0.086; O -1.056 -3.659 -0.005; C -2.096 -1.502 0.480; O -3.233 -1.876 0.702; O -1.682 -0.268 0.510; O 3.263 -3.322 0.101; H 3.441 -4.222 -0.213; H 3.506 -2.726 -0.649; O 5.054 -2.023 1.822; H 4.489 -2.594 1.252; H 4.825 -1.125 1.522; O -2.033 4.721 -3.412; H -2.018 5.668 -3.207; H -1.500 4.300 -2.703; O -3.377 1.549 -1.361; H -3.853 2.225 -1.888; H -4.030 1.185 -0.728; O 1.626 -3.360 2.429; H 2.265 -2.978 3.072; H 2.072 -3.270 1.562; O 3.516 -2.133 4.111; H 3.097 -1.256 4.076; H 4.155 -2.105 3.358; O -4.490 3.544 -3.007; H -5.049 4.166 -2.517; H -3.645 4.033 -3.165; O 4.127 -1.479 -1.769; H 5.044 -1.689 -2.002; H 4.192 -0.737 -1.137; O -5.037 0.304 0.568; H -5.876 -0.034 0.219; H -4.473 -0.491 0.680; O -2.442 -4.784 2.213; H -2.136 -4.490 1.332; H -3.393 -4.594 2.217; O -0.912 -2.534 3.184; H -1.478 -3.299 2.960; H -0.016 -2.794 2.869; O -0.242 5.185 1.012; H -0.341 6.095 0.694; H -0.411 4.629 0.223"}], "run_times": ["a search by a learned potential (OrbMol-v2, with a cheap continuum), with single points and forces by B3LYP-D4 in C-PCM water in PySCF, 2 runs (23 to 28 atoms): 512 to 646 s each on 16 vCPUs (AMD EPYC).", "relaxation of the likeliest forms by B3LYP-D4 in C-PCM water, in PySCF (20 atoms): 616 s on 8 vCPUs (AMD EPYC).", "a search by a learned potential (OrbMol-v2, with a cheap continuum), with single points by B3LYP-D4 in C-PCM water in PySCF, 2 runs (3 to 8 atoms): 18 to 63 s each on 8 vCPUs (AMD EPYC).", "relaxation of the likeliest forms by B3LYP-D4 in C-PCM water, in PySCF, 2 runs (3 to 8 atoms): 17 to 76 s each on 4 vCPUs (AMD EPYC).", "vibrations by B3LYP-D4 in C-PCM water, in PySCF, 2 runs (3 to 8 atoms): 5 to 92 s each on 4 vCPUs (AMD EPYC).", "def2-TZVPD single points in PySCF, in four functionals in SMD water, and in ωB97M-V also in C-PCM and a vacuum, 8 runs (3 to 17 atoms): 11 to 909 s each on 4 vCPUs (AMD EPYC).", "vibrations by B3LYP-D4 in C-PCM water, in PySCF, 2 runs (17 to 19 atoms): 457 to 624 s each on 16 vCPUs (AMD EPYC, Intel Xeon).", "a search of outer waters by a learned potential (OrbMol-v2, with a cheap continuum), 5 runs (44 to 55 atoms): 692 to 1,295 s each on 32 vCPUs (AMD EPYC, Intel Xeon).", "relaxation with outer waters by B3LYP-D4 in C-PCM water, in PySCF, 4 runs (44 to 53 atoms): 292 to 1,306 s each on 16 vCPUs (AMD EPYC, Intel Xeon).", "vibrations with outer waters by B3LYP-D4 in C-PCM water, in PySCF, 9 runs (44 to 55 atoms): 1,257 to 2,629 s each on 32 vCPUs (AMD EPYC, Intel Xeon).", "def2-TZVPD single points in PySCF, in three functionals in SMD water, 2 runs (53 to 55 atoms): 1,002 to 1,151 s each on 32 vCPUs (AMD EPYC).", "def2-TZVPD single points in PySCF, in three functionals in SMD water, 3 runs (44 atoms): 649 to 722 s each on 16 vCPUs (AMD EPYC, Intel Xeon).", "relaxation of the likeliest forms by B3LYP-D4 in C-PCM water, in PySCF (22 atoms): 427 s on 16 vCPUs (AMD EPYC).", "def2-TZVPD single points in PySCF, in four functionals in SMD water, and in ωB97M-V also in C-PCM and a vacuum (19 atoms): 724 s on 8 vCPUs (AMD EPYC).", "relaxation with outer waters by B3LYP-D4 in C-PCM water, in PySCF (55 atoms): 1,427 s on 32 vCPUs (AMD EPYC)."]}